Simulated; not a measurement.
{"formula": "La4Zn3In", "space_group": "R-3m", "property": "orbital make-up of the electronic states", "method": {"name": "r²SCAN, with Löwdin's projections of the states", "program": "our DFT code", "known_error": "In our tests on 61 crystals, our DFT code and VASP agreed within 0.05 eV on a centre and 1 point on a share nine times in ten, but another choice of orbitals often changes a share by 10 to 60% of itself, and typically moves a centre by 0.1 eV, or by 0.3 for an early metal's d and 0.7 for a metal's p."}, "notes": ["Our DFT code projects the states on free atoms' orbitals, made orthogonal by Löwdin's method, and our own script averages over energy, so counts and shares are approximate.", "A shell's centre is the mean energy of the middle 80% of its filled states, over all its element's atoms, and its marks are the means around their 10% and 90% points. Its count includes its share of the bonds, so a formally empty shell has one too.", "In our tests against measurement (in arXiv:1505.05245 and arXiv:2007.11150), r²SCAN put the d states of Zn and Cd 1.6 to 3.2 eV too high.", "Energies are from the Fermi level, and states are counted down to −12 eV, or −17 for La 5d, Zn 3d, In 5s and In 5p. A shell may have gaps between its marks, so its centre is a mean and needn't be a level. Weight in a distant band can pull a mark far out, and the centre too.", "Densities of states are of both spins, and are converged to about 5%, except beside narrow peaks and in dips. Those at the Fermi level are averaged over about 0.1 eV, so beside a steep edge they take in its tail.", "The rest of the states lies in shells that aren't named, such as most elements' outer s, or in no orbital, as between the atoms. Most metals' empty p shells aren't projected on, so their neighbours' counts and shares take in part of that weight.", "The d shell of La is wide enough to take in part of the neighbours' states, so its weight in the filled states and at the Fermi level can be too high.", "The f shell of La is empty in the free atom, so its count is mixed in from other states, and its weight in the filled states and at the Fermi level depends much on the projection.", "These states are calculated without spin–orbit coupling, which would split In 5p."], "structure": {"cell": {"a": 5.375, "c": 26.54}, "sites": [["La", "6c", 0, 0, 0.1199], ["La", "6c", 0, 0, 0.369], ["Zn", "3a", 0, 0, 0], ["Zn", "6c", 0, 0, 0.2478], ["In", "3b", 0, 0, 0.5]], "relaxed_in": "r²SCAN", "starting_structure": "a calculated one from the Alexandria database"}, "values": {"filled_shells": {"La 5d": {"electrons_per_atom": 2.5, "centre_eV": -1.58, "lower_mark_eV": -4.5, "upper_mark_eV": -0.2}, "La 4f": {"electrons_per_atom": 0.1, "centre_eV": -0.94, "lower_mark_eV": -3.6, "upper_mark_eV": -0.1}, "Zn 3d": {"electrons_per_atom": 9.9, "centre_eV": -7.18, "lower_mark_eV": -7.2, "upper_mark_eV": -7.1}, "In 5s": {"electrons_per_atom": 1.2, "centre_eV": -5.31, "lower_mark_eV": -6.1, "upper_mark_eV": -3.6}, "In 5p": {"electrons_per_atom": 2.2, "centre_eV": -1.35, "lower_mark_eV": -3.4, "upper_mark_eV": -0.4}}, "states_at_the_fermi_level_per_eV_per_atom": 1.2, "mean_states_per_eV_per_atom_in_ranges_from_the_fermi_level": {"−1.5 to 0 eV": 0.85, "−0.3 to 0 eV": 0.99, "0 to 0.3 eV": 1.01, "0 to 1.5 eV": 1.08}, "shares_at_the_fermi_level_percent": {"La 5d": 70, "In 5p": 7, "La 4f": 7, "Zn 3d": 1, "the rest": 15}, "states_at_the_fermi_level_per_eV_per_atom_of_its_element": {"La 5d": 1.68, "La 4f": 0.16, "Zn 3d": 0.02, "In 5s": 0.043, "In 5p": 0.66}}, "ground_state": {"method": "r²SCAN", "program": "our DFT code", "energy_above_hull_meV_per_atom": 21, "magnetic_order": "none"}, "notes_on_the_results": {"notes": ["Within 1.5 eV of the Fermi level the density of states, per eV and atom and averaged over about 0.1 eV, is highest (1.86) at +1.10 eV. Within 1.5 eV of the Fermi level it is lowest (0.25) at +0.55 eV."]}, "run_times": {"this_property": ["Our DFT code, r²SCAN single point with density of states (8 atoms, 8×8×8 k-mesh, 14×14×14 k-mesh for the density of states): 28 s on 16 vCPUs (AMD EPYC)."]}}